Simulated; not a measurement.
{"formula": "CaYZn2Al2", "space_group": "P-3m1", "property": "Bader charges", "method": {"name": "r²SCAN, with Bader's analysis of the density", "program": "our DFT code", "known_error": "In our tests on over 100 crystals, our DFT code's and VASP's mean charges of an element differed by 0.01 e in the median, and by about 0.3 e at most, in perchlorates, where our DFT code's match a calculation with all the electrons."}, "notes": ["A Bader charge is not an oxidation state: in a salt it's usually smaller, and in an alloy it also counts how the atoms share the space.", "Our own script averages the atoms' charges, and gives any maximum of the density on a bond between two like atoms of a non-metal or metalloid to those atoms.", "Electrons between the atoms, as in an electride, count as an atom's unless the density has a maximum there."], "values": {"mean_charges_e": {"Ca": 1.38, "Y": 1.5, "Zn": -1.36, "Al": -0.08}, "mean_basin_volumes_Å3": {"Ca": 15.2, "Y": 16.2, "Zn": 26.6, "Al": 22.2}}, "structure": {"cell": {"a": 4.499, "c": 7.366}, "sites": [["Ca", "1a", 0, 0, 0], ["Y", "1b", 0, 0, 0.5], ["Zn", "2d", "1/3", "2/3", 0.2823], ["Al", "2d", "1/3", "2/3", 0.7206]], "relaxed_in": "r²SCAN", "starting_structure": "a calculated one from the Alexandria database"}, "ground_state": {"method": "r²SCAN", "program": "our DFT code", "energy_above_hull_meV_per_atom": 24, "magnetic_order": "none"}, "run_times": {"this_property": ["Our DFT code, r²SCAN single point with Bader charges (6 atoms, 847 k-points): 13 s on 4 vCPUs (AMD EPYC)."]}}